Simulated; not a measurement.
{"formula": "NiCoMnF6", "space_group": "P4_2nm", "property": "piezoelectric response", "method": {"name": "r²SCAN+U (U = 2.4 eV on Ni, 2.3 eV on Co and 1.7 eV on Mn), from the Berry phases and stresses of strained cells, the Born charges and the vibrations at Γ, at 0 K, with those charges from Berry phases, and with the electronic permittivity in HSE06, in its magnetic order", "program": "dft", "known_error": "In our tests of r²SCAN on three crystals like wurtzite, d₃₃ was 2 to 20% from the measured one, and a soft crystal's coefficients, or those whose electrons' and atoms' parts largely cancel, can be much further off; none of those tests was on a magnet."}, "notes": ["Perturbation theory here doesn't take r²SCAN with spin, so the electronic permittivity, on which k² and g rest in part, is HSE06's. In our tests HSE06's electronic permittivity was 5% below the measured one in MnO, and 7 to 25% below PBEsol+U's in four oxides.", "The coefficients are the independent ones of one domain, in Voigt's notation, with x along a and y in the plane of a and b. e is for a held strain, and d for a free crystal. Both change sign in the inverted crystal.", "The remaining notes are on the crystal's structure and ground state.", "In our tests on five chlorides and bromides, the gap in r²SCAN with a U was up to 1.5 eV too narrow. We have tested no fluoride, whose gap may be several eV too narrow.", "r²SCAN+U can choose the wrong magnetic order, or give one to a crystal that really has none."], "caution": "Some of these results are doubtful; see the notes after them.", "values": {"largest_longitudinal_e_C_per_m2": 0.01, "largest_longitudinal_d_pC_per_N": 0.2, "largest_shear_d_pC_per_N": 0.4, "size_of_hydrostatic_d_pC_per_N": 0.1, "largest_longitudinal_g_mV_m_per_N": 3.5, "largest_thickness_coupling_k2_percent": 0.0, "largest_shear_thickness_coupling_k2_percent": 0.0, "largest_clamped_film_e31f_C_per_m2": 0.02, "largest_harvesting_figure_GPa": 0.01, "e_C_per_m2": {"e15": -0.02, "e31": -0.01, "e33": 0.0}, "d_pC_per_N": {"d15": -0.4, "d31": -0.1, "d33": 0.1}, "elastic_constants_GPa": {"C11": 127, "C12": 106, "C13": 89.3, "C33": 194, "C44": 35.5, "C66": 88.3}}, "structure": {"cell": {"a": 4.753, "c": 9.537}, "sites": [["Ni", "2a", 0, 0, 0], ["Co", "2a", 0, 0, 0.334], ["Mn", "2a", 0, 0, 0.6665], ["F", "4c", 0.1892, 0.1892, 0.1642], ["F", "4c", 0.1987, 0.1987, 0.8402], ["F", "4c", 0.202, 0.202, 0.4963]], "relaxed_in": "r²SCAN+U (U = 2.4 eV on Ni, 2.3 eV on Co and 1.7 eV on Mn)", "starting_structure": "a calculated one from the Alexandria database"}, "ground_state": {"method": "r²SCAN+U", "program": "dft", "energy_above_hull_meV_per_atom": 3, "magnetic_order": "antiferromagnetic"}, "notes_on_the_results": {"notes": ["The longitudinal e is largest in size along any direction 55° from c, at −0.01 C/m². Of that, 0.00 comes from the electrons with the atoms held, and −0.01 from the atoms' shifts.", "A plate's most nearly longitudinal thickness vibration has a coupling k² of under 0.1%, however the plate is cut. A shear thickness vibration's k² is under 0.1% in any cut.", "In a film that its substrate holds in the plane, the transverse coefficient e₃₁,f, which is the charge on its faces for a stretch in the plane, is up to 0.02 C/m² in size, with the film's normal along (x, y, z) = (0.87, 0.00, 0.49). The harvesting figure e₃₁,f²/ε is under 0.1 GPa.", "In size, the largest longitudinal d is 0.2 pC/N, along any direction 57° from c. The largest voltage coefficient g of a plate with electrodes on its faces, which is d over the free crystal's permittivity, both along its normal, is 3.5 mV m/N, along any direction 56° from c. The largest shear coefficient of any cut is 0.4 pC/N in size, with the field along any direction normal to c, and the shear in a plane that contains the field. The hydrostatic coefficient, which is the polarisation that an equal pressure on all sides gives, is 0.1 pC/N in size. For a field along the polar axis, in whichever sense gives the larger result, the least of the three principal strain coefficients is −0.1 pC/N. That is no further from zero than its error of 0.8 pC/N, so its sign isn't settled.", "No total e here reaches 0.1 C/m², and two programs' values can differ by 0.02 C/m², so e and the figures that follow from it are rough.", "For comparison, the crystal was relaxed again and calculated wholly in PBEsol, with a U of 3.32 eV on Co, 3.9 eV on Mn and 6.2 eV on Ni. Its volume there is 0.2% larger. Its gap on the k-mesh is then 3.19 eV. That gives a largest longitudinal e of 0.02 C/m² and d of 0.2 pC/N. That relaxation, and any run in PBEsol with phonons or Berry phases, count in this record's times, but not in its values."]}, "run_times": {"this_property": ["r²SCAN+U finite-difference Γ-point phonons with their ground state (18 atoms, 75 k-points, spin-polarised): 13 min on 16 vCPUs (Intel Xeon).", "r²SCAN+U single point with Berry-phase polarisation, 10 runs (18 atoms, spin-polarised): from 42 s (75 k-points) to 79 s (108 k-points) on 4 vCPUs (Intel Xeon), summing to 9.1 min.", "r²SCAN+U single point with Berry-phase polarisation, 17 runs (18 atoms, spin-polarised): from 15 s (75 k-points) to 86 s (108 k-points) on 16 vCPUs, summing to 11 min.", "HSE06 single point (18 atoms, 18 k-points, spin-polarised): 2.4 min on 16 vCPUs (Intel Xeon).", "HSE06 DFPT permittivity and Born charges with their ground state (18 atoms, 18 k-points, further k-points of its own for the field's response, spin-polarised): 12 min on 16 vCPUs (Intel Xeon).", "PBEsol+U single point, 5 runs (18 atoms, spin-polarised): from 17 s (32 k-points, light settings) to 59 s (192 k-points) on 4 vCPUs (AMD EPYC), summing to 2.3 min.", "PBEsol+U search for the lowest filling of the orbitals, 2 runs (18 atoms, 18 k-points, spin-polarised, light settings): 16 to 53 s each on 4 vCPUs (AMD EPYC).", "PBEsol+U relaxation (18 atoms, 75 k-points, spin-polarised, 4 steps): 15 s on 16 vCPUs (AMD EPYC).", "PBEsol+U single point with band energies, 2 runs (18 atoms, 192 k-points, spin-polarised): 22 s (bands at 66 k-points) and 22 s (bands at 70 k-points) on 16 vCPUs (AMD EPYC).", "PBEsol+U DFPT Γ-point phonons, permittivity and Born charges with their ground state (18 atoms, 75 k-points, spin-polarised): 62 min on 16 vCPUs (Intel Xeon).", "PBEsol+U single point with Berry-phase polarisation, 3 runs (18 atoms, 108 k-points, spin-polarised): 38 to 76 s each on 4 vCPUs (Intel Xeon), summing to 2.5 min.", "PBEsol+U single point with Berry-phase polarisation, 2 runs (18 atoms, 108 k-points, spin-polarised): 28 to 48 s each on 16 vCPUs (Intel Xeon).", "Together these used 28 vCPU-hours."]}}